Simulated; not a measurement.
{"formula": "OsBe3", "space_group": "I4/mmm", "property": "orbital make-up of the electronic states", "method": {"name": "r²SCAN, with Löwdin's projections of the states", "program": "our DFT code", "known_error": "In our tests on 61 crystals, our DFT code and VASP agreed within 0.05 eV on a centre and 1 point on a share nine times in ten, but another choice of orbitals often changes a share by 10 to 60% of itself, and typically moves a centre by 0.1 eV, or by 0.3 for an early metal's d and 0.7 for a metal's p."}, "notes": ["Our DFT code projects the states on free atoms' orbitals, made orthogonal by Löwdin's method, and our own script averages over energy, so counts and shares are approximate.", "A shell's centre is the mean energy of the middle 80% of its filled states, over all its element's atoms, and its marks are the means around their 10% and 90% points. Its count includes its share of the bonds, so a formally empty shell has one too.", "Energies are from the valence-band top, and states are counted down to −12 eV. A shell may have gaps between its marks, so its centre is a mean and needn't be a level. Weight in a distant band can pull a mark far out, and the centre too.", "The shares of the highest filled and the lowest empty state are means over any states that are degenerate with them. Those within 0.3 eV can differ, since a flatter band nearby can outweigh that state.", "These states are calculated without spin–orbit coupling, which would split Os 5d.", "The remaining notes are on the crystal's structure and ground state.", "In an intermetallic compound, boride, carbide or silicide of a transition metal, the gap in r²SCAN can be too wide as well as too narrow."], "caution": "Some of these results are doubtful; see the notes after them.", "structure": {"cell": {"a": 3.175, "c": 7.505}, "sites": [["Os", "2a", 0, 0, 0], ["Be", "2b", 0, 0, 0.5], ["Be", "4d", 0, 0.5, 0.25]], "relaxed_in": "r²SCAN", "starting_structure": "a calculated one, made by putting other elements into a structure from the Materials Project or the Crystallography Open Database and relaxing it with the learned potential PET-OMat"}, "values": {"filled_shells": {"Os 5d": {"electrons_per_atom": 7.0, "centre_eV": -3.46, "lower_mark_eV": -5.9, "upper_mark_eV": -1.5}}, "shares_within_0.3_eV_of_the_valence_band_top_percent": {"Os 5d": 4, "the rest": 96}, "shares_within_0.3_eV_of_the_conduction_band_bottom_percent": {"Os 5d": 54, "the rest": 46}, "shares_of_the_highest_filled_state_percent": {"the rest": 100}, "shares_of_the_lowest_empty_state_percent": {"Os 5d": 49, "the rest": 51}}, "ground_state": {"method": "r²SCAN", "program": "our DFT code", "energy_above_hull_meV_per_atom": 8, "magnetic_order": "none"}, "notes_on_the_results": {"notes": ["The rest of the states lies in shells that aren't named, such as most elements' outer s, or in no orbital, as between the atoms. At the valence-band top and conduction-band bottom it is so large that the named shells are a poor description. Most metals' empty p shells aren't projected on, so their neighbours' counts and shares take in part of that weight.", "The remaining notes are on the crystal's structure and ground state.", "The crystal lies 8 meV per atom above another structure of this formula, one from our own calculations in space group Pmmn."]}, "run_times": {"this_property": ["Our DFT code, r²SCAN single point with density of states (4 atoms, 10×10×10 k-mesh, 19×19×19 k-mesh for the density of states): 8 s on 4 vCPUs (Intel Xeon)."]}}